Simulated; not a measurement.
{"formula": "CaNi5", "space_group": "Imma", "property": "electric field gradients and quadrupole couplings", "method": {"name": "r²SCAN", "program": "our DFT code", "known_error": "In our tests on 74 crystals, none a known magnet or with a U, 83 quadrupole couplings lay typically 10% from the measured ones, but small ones can be far off, and in four salts with nearly degenerate d orbitals Fe's Mössbauer splittings were mostly 1.6 to 3 times too large."}, "notes": ["The gradients are for atoms at rest. Vzz is the tensor's principal value of largest size. A coupling is the size of eQVzz/h, for the isotope's tabulated quadrupole moment Q (Stone, IAEA, INDC(NDS)-0833, 2021). A site's number counts its element's sites in the structure's order.", "The gradients are those of the magnetic state, whose order, uneven filling of the orbitals or slight distortion can give a site a gradient or an asymmetry that the structure's symmetry forbids. Where it makes a site's atoms differ, the largest is given. An NQR line leaves out the hyperfine field of that order, which would split it.", "The remaining notes are on the crystal's structure and ground state.", "r²SCAN can give a metal moments that are too large, or that the real one lacks, and can choose the wrong order."], "caution": "Some of these results are doubtful; see the notes after them.", "values": {"sites": {"Ca": {"Vzz_1e21_V_per_m2": 2.42, "asymmetry": 0.0, "Vzz_axis": "along a", "isotope": "43Ca", "quadrupole_coupling_size_MHz": 2.39, "highest_NQR_line_MHz": 0.512}, "Ni1": {"Vzz_1e21_V_per_m2": 0.89, "asymmetry": 0.56, "isotope": "61Ni", "quadrupole_coupling_size_MHz": 3.49, "highest_NQR_line_MHz": 1.83}, "Ni2": {"Vzz_1e21_V_per_m2": 0.89, "asymmetry": 0.55, "isotope": "61Ni", "quadrupole_coupling_size_MHz": 3.5, "highest_NQR_line_MHz": 1.83}, "Ni3": {"Vzz_1e21_V_per_m2": 0.83, "asymmetry": 0.07, "isotope": "61Ni", "quadrupole_coupling_size_MHz": 3.25, "highest_NQR_line_MHz": 1.63}}}, "structure": {"cell": {"a": 7.777, "b": 8.459, "c": 4.884}, "sites": [["Ca", "4e", 0, 0.25, 0.748], ["Ni", "4c", 0.25, 0.25, 0.25], ["Ni", "8f", 0.251, 0, 0], ["Ni", "8h", 0, 0.0833, 0.2469]], "relaxed_in": "r²SCAN", "starting_structure": "a calculated one from the Materials Project"}, "ground_state": {"method": "r²SCAN", "program": "our DFT code", "energy_above_hull_meV_per_atom": 1, "magnetic_order": "ferromagnetic"}, "notes_on_the_results": {"notes": ["The gradient at Ni1, Ni2 and Ni3 is less sure than the known error says. In our repeats of gradients over 0.3 × 10²¹ V/m² that passed our other checks, our DFT code's and VASP's sizes differed by over a quarter at 17 of 48 sites of Ni and 12 of 44 of Ir, against 4% of all others.", "At Ni1, Ni2 and Ni3, a coarser mesh of k-points may change the gradient by up to a quarter, or by 0.04 × 10²¹ V/m² where it is small.", "The remaining notes are on the crystal's structure and ground state.", "The crystal's structure is within 0.1 Å of space group P6/mmm."]}, "run_times": {"this_property": ["Our DFT code, r²SCAN single point with electric field gradients, 2 runs (12 atoms, spin-polarised): 53 s (576 k-points) and 1.8 min (1,215 k-points) on 16 vCPUs (AMD EPYC)."]}}